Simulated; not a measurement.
{"formula": "Sr3PbO", "space_group": "Pm-3m", "property": "plasma frequency and Fermi velocity", "method": {"name": "r²SCAN+rVV10", "program": "The DFT code and BoltzTraP2 26.3.1", "known_error": "In our tests on 28 metals, its plasma frequencies missed the measured ones by 13% in the median and were mostly too high, most of all in the magnets Fe and FeSn, at 1.7 and 2.6 times the measured."}, "caution": "Some of these results are doubtful; see the notes after them.", "values": {"plasma_frequency_eV": null, "rms_fermi_velocity_1e5_m_per_s": null, "resistivity_times_mean_free_path_1e-16_ohm_m2": null}, "structure": {"cell": {"a": 5.14}, "sites": [["Sr", "3c", 0, 0.5, 0.5], ["Pb", "1a", 0, 0, 0], ["O", "1b", 0.5, 0.5, 0.5]], "relaxed_in": "r²SCAN+rVV10", "starting_structure": "a measured one from the Crystallography Open Database"}, "ground_state": {"method": "r²SCAN+rVV10", "program": "dft", "energy_above_hull_meV_per_atom": 0, "magnetic_order": "none"}, "notes_on_the_results": {"notes": ["BoltzTraP2 interpolated the bands from 6552 irreducible k-points. The sums over the Fermi surface are at 300 K, without spin–orbit coupling. The plasma frequency is Drude's, unscreened. All electrons are taken to have one mean free path λ, which isn't calculated. Correlations that make electrons heavier are left out. The figures below failed a check, so they are only a guide, and aren't given as values.", "The plasma frequency is 0.22 eV in all directions. The root-mean-square velocity is 5.22 × 10⁵ m/s.", "The resistivity times λ is 5700 × 10⁻¹⁶ Ω m² in all directions. A product of over 999 isn't given as a value, since it is only rough, and the k-mesh's noise can make it far too low.", "With under 0.02 states per eV and atom at the Fermi level the sums are unsure, since the k-meshes may miss or misjudge such small pockets of carriers. The valence and conduction bands overlap by next to nothing, if at all, so the number of carriers depends strongly on the temperature.", "The remaining notes are on the crystal's structure and ground state.", "The ground state's bands, in r²SCAN+rVV10, touch or overlap only slightly, and that functional can close a real gap."]}, "run_times": {"this_property": ["r²SCAN+rVV10 single point with band energies, 3 runs (5 atoms, 500 k-points): from 8 s (bands at 35 k-points) to 15 s (bands at 168 k-points) on 4 vCPUs (AMD EPYC), summing to 32 s.", "r²SCAN+rVV10 single point with band energies, 11 runs (5 atoms, 500 k-points): from 4 s (bands at 385 k-points) to 26 s (bands at 3,276 k-points) on 16 vCPUs (AMD EPYC), summing to 1.9 min.", "BoltzTraP2, band interpolation and Boltzmann transport, 6 runs (5 atoms, 5 bands): from 4 s (35 irreducible k-points) to 96 s (2,470 irreducible k-points) on 4 vCPUs (AMD EPYC), summing to 2.3 min.", "BoltzTraP2, band interpolation and Boltzmann transport (5 atoms, 5 bands, 6,552 irreducible k-points): 9.7 min on 32 vCPUs (AMD EPYC).", "Together these used 5.8 vCPU-hours."]}}